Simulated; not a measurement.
{"formula": "Sr4CoO6", "space_group": "R-3c", "property": "infrared spectrum", "method": {"name": "r²SCAN+U (U = 2.3 eV on Co), from the harmonic vibrations at Γ and the Born charges, with those charges from Berry phases, and with the electronic permittivity in HSE06", "program": "dft", "known_error": "In our tests of r²SCAN on 200 measured infrared and Raman lines of 41 crystals, half of the frequencies were within 1.6% and nine in ten within 7%, soft ones worst, but no intensity was compared with a measurement; none of those tests was on a magnet."}, "notes": ["In our tests HSE06's electronic permittivity was 5% below the measured one in MnO, and 7 to 25% below PBEsol+U's in four oxides.", "By symmetry, the optical modes are 4A1g + 10Eg, seen in Raman spectra alone; 6A2u + 11Eu, seen in infrared spectra alone; and 5A1u + 6A2g, seen in neither.", "Only a few kinds of bond are examined in naming a mode's motion, so it may also stretch others.", "The magnetic order has less symmetry than the atoms, and the modes are averaged over its domains, so any splitting that it causes is left out.", "The lines are at their harmonic, transverse frequencies. Stability away from Γ wasn't calculated. Intensities are areas, averaged over directions and for a mole of the formula as it's written. A relative one has the largest as 100, and is null where symmetry forbids the line. Brackets give the direction of the field that is absorbed. Only the main shares of the kinetic energy are given.", "The remaining notes are on the crystal's structure and ground state.", "In our tests on oxides, the gap in r²SCAN with a U missed measured ones by 0.5 eV on average, and was about as often too wide as too narrow.", "r²SCAN+U can choose the wrong magnetic order, or give one to a crystal that really has none."], "caution": "Some of these results are doubtful; see the notes after them.", "values": {"infrared_active_lines": 17, "strongest_line_cm-1": 247, "its_intensity_km_per_mol": 1302, "total_intensity_km_per_mol": 6827, "highest_polar_longitudinal_frequency_cm-1": 564, "lines": [{"frequency_cm-1": 77, "symmetry": "Eg", "relative_intensity": null, "raman_active": true, "kinetic_energy": "Sr 88%"}, {"frequency_cm-1": 108, "symmetry": "A1g", "relative_intensity": null, "raman_active": true, "kinetic_energy": "Sr 98%"}, {"frequency_cm-1": 112, "symmetry": "Eu (⊥ c)", "relative_intensity": 5, "raman_active": false, "kinetic_energy": "Sr 95%"}, {"frequency_cm-1": 117, "symmetry": "Eg", "relative_intensity": null, "raman_active": true, "kinetic_energy": "Sr 99%"}, {"frequency_cm-1": 119, "symmetry": "A2g", "relative_intensity": null, "raman_active": false, "kinetic_energy": "Sr 98%"}, {"frequency_cm-1": 136, "symmetry": "A2u (∥ c)", "relative_intensity": 0, "raman_active": false, "kinetic_energy": "Sr 94%"}, {"frequency_cm-1": 143, "symmetry": "Eu (⊥ c)", "relative_intensity": 6, "raman_active": false, "kinetic_energy": "Sr 78%"}, {"frequency_cm-1": 144, "symmetry": "A2u (∥ c)", "relative_intensity": 9, "raman_active": false, "kinetic_energy": "Sr 79%"}, {"frequency_cm-1": 158, "symmetry": "A1u", "relative_intensity": null, "raman_active": false, "kinetic_energy": "Sr 99%"}, {"frequency_cm-1": 164, "symmetry": "Eg", "relative_intensity": null, "raman_active": true, "kinetic_energy": "Sr 98%"}, {"frequency_cm-1": 167, "symmetry": "A2g", "relative_intensity": null, "raman_active": false, "kinetic_energy": "Sr 97%"}, {"frequency_cm-1": 170, "symmetry": "Eu (⊥ c)", "relative_intensity": 4, "raman_active": false, "kinetic_energy": "Sr 96%"}, {"frequency_cm-1": 175, "symmetry": "Eg", "relative_intensity": null, "raman_active": true, "kinetic_energy": "Sr 93%"}, {"frequency_cm-1": 191, "symmetry": "Eu (⊥ c)", "relative_intensity": 67, "raman_active": false, "kinetic_energy": "O 49%, Co 40%", "motion": "shifts CoO₆ groups"}, {"frequency_cm-1": 205, "symmetry": "Eu (⊥ c)", "relative_intensity": 69, "raman_active": false, "kinetic_energy": "Sr 41%, O 40%, Co 19%"}, {"frequency_cm-1": 222, "symmetry": "A2g", "relative_intensity": null, "raman_active": false, "kinetic_energy": "O 97%", "motion": "turns CoO₆ groups"}, {"frequency_cm-1": 225, "symmetry": "A1u", "relative_intensity": null, "raman_active": false, "kinetic_energy": "O 50%, Co 50%", "motion": "shifts CoO₆ groups"}, {"frequency_cm-1": 231, "symmetry": "A2g", "relative_intensity": null, "raman_active": false, "kinetic_energy": "Sr 94%"}, {"frequency_cm-1": 244, "symmetry": "A1g", "relative_intensity": null, "raman_active": true, "kinetic_energy": "O 98%", "motion": "turns CoO₆ groups"}, {"frequency_cm-1": 247, "symmetry": "A2u (∥ c)", "relative_intensity": 100, "raman_active": false, "kinetic_energy": "O 47%, Sr 44%"}, {"frequency_cm-1": 285, "symmetry": "Eg", "relative_intensity": null, "raman_active": true, "kinetic_energy": "O 97%", "motion": "turns CoO₆ groups"}, {"frequency_cm-1": 292, "symmetry": "A2u (∥ c)", "relative_intensity": 0, "raman_active": false, "kinetic_energy": "O 97%", "motion": "bends CoO₆ groups"}, {"frequency_cm-1": 311, "symmetry": "Eg", "relative_intensity": null, "raman_active": true, "kinetic_energy": "O 92%", "motion": "turns CoO₆ groups"}, {"frequency_cm-1": 321, "symmetry": "A1u", "relative_intensity": null, "raman_active": false, "kinetic_energy": "O 94%", "motion": "bends CoO₆ groups"}, {"frequency_cm-1": 345, "symmetry": "Eg", "relative_intensity": null, "raman_active": true, "kinetic_energy": "O 98%", "motion": "stretches Co–O antisymmetrically"}, {"frequency_cm-1": 358, "symmetry": "Eu (⊥ c)", "relative_intensity": 0, "raman_active": false, "kinetic_energy": "O 77%, Co 19%"}, {"frequency_cm-1": 367, "symmetry": "Eg", "relative_intensity": null, "raman_active": true, "kinetic_energy": "O 97%", "motion": "stretches Co–O antisymmetrically"}, {"frequency_cm-1": 368, "symmetry": "Eu (⊥ c)", "relative_intensity": 50, "raman_active": false, "kinetic_energy": "O 62%, Co 38%", "motion": "stretches Co–O antisymmetrically"}, {"frequency_cm-1": 378, "symmetry": "Eu (⊥ c)", "relative_intensity": 9, "raman_active": false, "kinetic_energy": "O 91%", "motion": "bends CoO₆ groups"}, {"frequency_cm-1": 391, "symmetry": "Eu (⊥ c)", "relative_intensity": 18, "raman_active": false, "kinetic_energy": "O 97%", "motion": "bends CoO₆ groups"}, {"frequency_cm-1": 394, "symmetry": "A2u (∥ c)", "relative_intensity": 32, "raman_active": false, "kinetic_energy": "O 52%, Co 39%", "motion": "stretches Co–O antisymmetrically"}, {"frequency_cm-1": 418, "symmetry": "Eg", "relative_intensity": null, "raman_active": true, "kinetic_energy": "O 97%", "motion": "bends CoO₆ groups"}, {"frequency_cm-1": 438, "symmetry": "A1u", "relative_intensity": null, "raman_active": false, "kinetic_energy": "O 66%, Co 34%", "motion": "stretches Co–O antisymmetrically"}, {"frequency_cm-1": 440, "symmetry": "A2g", "relative_intensity": null, "raman_active": false, "kinetic_energy": "O 94%", "motion": "bends CoO₆ groups"}, {"frequency_cm-1": 445, "symmetry": "Eu (⊥ c)", "relative_intensity": 96, "raman_active": false, "kinetic_energy": "O 72%, Co 25%", "motion": "bends CoO₆ groups"}, {"frequency_cm-1": 446, "symmetry": "A2u (∥ c)", "relative_intensity": 55, "raman_active": false, "kinetic_energy": "O 74%, Co 25%", "motion": "bends CoO₆ groups"}, {"frequency_cm-1": 450, "symmetry": "Eg", "relative_intensity": null, "raman_active": true, "kinetic_energy": "O 99%", "motion": "bends CoO₆ groups"}, {"frequency_cm-1": 482, "symmetry": "A1g", "relative_intensity": null, "raman_active": true, "kinetic_energy": "O 100%"}, {"frequency_cm-1": 490, "symmetry": "A2g", "relative_intensity": null, "raman_active": false, "kinetic_energy": "O 99%", "motion": "stretches Co–O symmetrically"}, {"frequency_cm-1": 492, "symmetry": "Eu (⊥ c)", "relative_intensity": 2, "raman_active": false, "kinetic_energy": "O 79%, Co 20%", "motion": "bends CoO₆ groups"}, {"frequency_cm-1": 517, "symmetry": "A1g", "relative_intensity": null, "raman_active": true, "kinetic_energy": "O 100%"}, {"frequency_cm-1": 520, "symmetry": "A1u", "relative_intensity": null, "raman_active": false, "kinetic_energy": "O 89%", "motion": "bends CoO₆ groups"}]}, "structure": {"cell": {"a": 9.593, "c": 11.82}, "sites": [["Sr", "6a", 0, 0, 0.25], ["Sr", "18e", 0.3703, 0, 0.25], ["Co", "6b", 0, 0, 0], ["O", "36f", 0.0244, 0.1777, 0.4048]], "relaxed_in": "r²SCAN+U (U = 2.3 eV on Co)", "starting_structure": "a guess, made by putting other elements into another crystal's structure, and relaxing or resizing it with learned potentials"}, "ground_state": {"method": "r²SCAN+U", "program": "dft", "energy_above_hull_meV_per_atom": 20, "magnetic_order": "ferromagnetic", "kind_of_order_is_decided_in_this_method": false}, "notes_on_the_results": {"notes": ["The second strongest line, at 445 cm⁻¹, is 96% as strong as the strongest, so a small error could make them change places.", "The Born charges, as means over directions and each element's atoms, are 2.56 for Sr, 2.58 for Co and −2.14 for O. A line's dipole needn't follow from the mean Born charges, since their principal values run from 1.60 to 4.15 for Sr and from −3.12 to −1.59 for O.", "The remaining notes are on the crystal's structure and ground state.", "The magnetic order is undecided, since the lowest states are too close to rank with confidence.", "The gap depends on the order: in r²SCAN+U and on the same k-points, another state, with opposed spins and no net moment, has a gap that is 0.12 eV wider."]}, "run_times": {"this_property": ["r²SCAN+U finite-difference Γ-point phonons with their ground state (22 atoms, 48 k-points, spin-polarised): 17 min on 16 vCPUs (Intel Xeon).", "r²SCAN+U single point with Berry-phase polarisation, 34 runs (22 atoms, 5×5×5 k-mesh, spin-polarised): 29 s to 2.8 min each on 16 vCPUs, summing to 55 min.", "HSE06 single point (22 atoms, 16 k-points, spin-polarised): 5.8 min on 16 vCPUs (AMD EPYC).", "HSE06 DFPT permittivity and Born charges with their ground state (22 atoms, 16 k-points, further k-points of its own for the field's response, spin-polarised): 13 min on 32 vCPUs (Intel Xeon).", "Together these used 28 vCPU-hours."]}}